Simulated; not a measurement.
{"material": "amorphous SiO₂/largely crystalline HfO₂ with an oxide layer of 75% Y and 25% Gd", "family": "dipole layers between amorphous silica and largely crystalline hafnia", "design": {"dopant": "Y", "codopant": "Gd", "share": 25}, "added_cations_1e14_per_cm2": {"Gd": 1.81, "Y": 5.44}, "method": "Learned potentials made this structure. NEP89 quenched the two films, and PET-MAD relaxed them, and then, with every mass set to 25 u, melted the middle of the stack at 5000 K, held it at 3200 K for 4.5 ps, cooled it to 1400 K in 9 ps and then to 100 K, and relaxed it. r²SCAN in VASP at 420 eV (PAW, Γ point, dipole correction) then relaxed it for up to 12 steps, towards 0.12 eV/Å. Atoms tagged 0 stayed where the potentials put them, and those tagged 2 moved as one body. A threshold shift is the vacuum step of a blank, which is the same stack with a layer of HfO₂, less this stack's. The learned potential is poor for open 4f shells, so it melted Y in place of Gd, and only the DFT relaxation tells the two apart. There Gd is trivalent, with its 4f electrons held in the core, so their levels are left out of the gap. Our DFT code has no PAW file of Eu, Gd or Yb with 4f in the core, so VASP calculated these cells. The undoped ones are our DFT code's.", "check_against_measurements": "This method missed its check: for six elements, differences between mean shifts were 0.32 V off, where 0.25 was allowed and predicting no change gives 0.44. That supports a large change's direction, and not its size. The other quantities are unchecked. Measured with Gd alone, in other stacks: about −0.35 V from a cap of unknown dose, though +0.11 V without the gate's silicon overlayer (Caraveo-Frescas et al., Applied Physics Letters, 2012). Measured with Y alone, in other stacks: −0.14 V for 0.1 nm of its oxide, and −0.22 V for 0.7 nm (Zheng et al., IEEE Transactions on Electron Devices, 2022).", "limits": "There is no silicon channel, gate metal or fixed charge, and the layer was put at the interface by hand. The potentials have no explicit long-range electrostatics. PET-MAD's energies favour large dipoles more than r²SCAN's do, so it probably exaggerates differences between layers. The slab's free faces can set its gap. The melt's height is fixed by an assumed volume for each oxide, which the added thickness mostly repeats.", "note": "This is one small glass. Its step scatters from glass to glass by 0.6 to 1.2 V, depending on the layer, so only the mean of many is a prediction. A state's shares are of its weight inside VASP's PAW spheres, and another division would give other shares.", "zero_of_the_shifts": "The blank only adds HfO₂ to HfO₂, which should shift nothing, yet its vacuum step lies 0.26 ± 0.05 V from that of the stack with no layer, for an unknown cause. So the zero of these shifts is unsure by about that much, and those from the blank were mostly more negative than the measured ones.", "threshold_shift_of_all_cells_V": {"mean": -0.417, "standard_error": 0.066, "cells": 128, "mean_from_the_stack_with_no_layer": -0.152}, "r2SCAN": {"vacuum_step_hafnia_less_silica_eV": -0.856, "slab_gap_eV": 4.278, "highest_filled_state_shares": {"O": 0.9, "Si": 0.0, "Hf": 0.03, "Y": 0.06, "Gd": 0.0}, "lowest_empty_state_shares": {"O": 0.15, "Si": 0.0, "Hf": 0.85, "Y": 0.0, "Gd": 0.0}, "threshold_shift_V": -0.729, "largest_force_left_eV_per_angstrom": 0.527, "dopants": {"Gd": {"effective_coordination_number": 4.98, "oxygen_bond_angstrom": 2.26, "share_of_its_oxygens_on_Si": 0.6, "share_of_its_oxygens_on_Hf": 0.2}, "Y": {"effective_coordination_number": 5.24, "oxygen_bond_angstrom": 2.275, "share_of_its_oxygens_on_Si": 0.46, "share_of_its_oxygens_on_Hf": 0.58}}, "Si_O_Si_bridges": 40, "oxygens_on_one_Si": 16, "O_O_bonds": 0}, "structure_from_the_learned_potentials": {"cell_angstrom": [10.5, 10.5, 29.0], "elements": "O O Si O O O O Si O O O Si O O O Si O Si Si O O O O O O O Si O Si Si O O O Si O O Si O Si O Si O O O O Si O O Si O Si O O O O Si O O Si O O Si Si O O Si Si O Si Si O O O Hf O Hf O Hf Hf Hf Hf Hf O O O O O Hf O O O O O O O Hf O Hf O Hf O Hf O O Hf O Hf O Hf O O O Hf O O O O Hf O O O O O Hf O Hf Hf O O O Hf O Hf O O O O Hf O Hf O O O O O Y O Y O Y Y Y O O O Gd O O O O O Y O Gd", "tags": "01110110011110011111010011011001010100000110011000001100011110110000110111122212122222121112121122212221112212111122212212121121121111112222212111111111111111111111", "positions_angstrom": [[8.967, 6.445, 8.121], [2.026, 9.686, 18.371], [0.382, 4.193, 11.136], [4.942, 6.879, 9.618], [9.405, 0.626, 8.007], [8.553, 7.508, 12.538], [9.576, 4.807, 10.29], [9.169, 3.607, 6.252], [5.308, 5.463, 5.293], [1.844, 7.251, 14.385], [5.47, 9.362, 10.504], [7.518, 6.684, 11.61], [3.536, 8.001, 11.613], [7.286, 8.563, 7.885], [1.901, 3.538, 7.534], [2.918, 1.032, 16.316], [7.289, 0.435, 9.529], [2.043, 4.345, 8.91], [8.907, 0.08, 9.443], [2.708, 9.637, 9.715], [4.008, 9.13, 7.374], [3.627, 4.713, 9.11], [6.119, 5.39, 7.726], [0.86, 5.498, 8.794], [1.752, 0.511, 15.34], [7.641, 2.665, 12.767], [3.455, 10.267, 8.369], [5.192, 3.012, 13.613], [2.409, 9.164, 11.272], [6.698, 5.622, 6.174], [3.082, 10.198, 5.212], [9.66, 0.625, 10.725], [2.336, 0.606, 7.545], [6.215, 1.908, 12.944], [7.866, 4.524, 5.827], [2.516, 10.302, 12.445], [9.377, 0.523, 6.38], [7.292, 7.122, 5.818], [1.704, 3.716, 5.931], [3.676, 7.601, 5.078], [1.979, 0.696, 5.95], [3.786, 10.162, 16.604], [6.022, 7.263, 12.028], [3.804, 6.419, 7.258], [4.608, 0.813, 8.892], [9.69, 7.176, 16.408], [5.71, 1.33, 11.469], [8.884, 2.026, 5.928], [8.414, 7.812, 8.795], [9.402, 3.874, 7.837], [4.685, 5.792, 8.449], [0.396, 0.261, 5.803], [1.489, 3.459, 10.179], [7.568, 5.068, 11.787], [2.661, 4.949, 5.368], [9.754, 5.168, 8.742], [0.123, 4.007, 5.57], [9.139, 4.804, 13.755], [5.045, 3.298, 15.235], [9.975, 3.153, 12.017], [7.669, 7.152, 10.082], [7.172, 8.71, 6.251], [8.557, 3.959, 12.519], [4.317, 1.792, 15.68], [8.358, 9.813, 5.882], [4.127, 9.036, 5.757], [3.829, 6.07, 5.675], [2.122, 2.226, 5.374], [4.997, 7.864, 10.898], [5.766, 0.414, 10.091], [5.762, 9.239, 5.585], [9.344, 8.983, 9.333], [3.769, 4.49, 20.256], [7.213, 3.174, 18.673], [9.524, 10.094, 14.035], [3.851, 9.47, 22.387], [0.35, 5.589, 23.867], [2.098, 1.634, 23.491], [3.802, 8.384, 18.181], [7.347, 4.226, 22.397], [5.609, 6.028, 19.781], [2.1, 6.886, 23.495], [9.09, 5.637, 21.916], [7.352, 8.034, 23.922], [9.087, 0.386, 21.904], [0.349, 8.032, 23.918], [3.796, 7.002, 19.808], [0.349, 4.223, 22.393], [7.318, 9.741, 20.182], [9.227, 9.784, 18.367], [7.25, 1.784, 20.163], [5.602, 8.356, 22.106], [3.653, 7.62, 16.367], [2.098, 5.636, 21.912], [8.758, 1.892, 18.176], [0.398, 8.498, 18.668], [7.347, 2.781, 23.92], [7.349, 9.472, 22.387], [9.096, 3.11, 22.104], [9.08, 5.777, 19.745], [9.098, 8.356, 22.103], [0.348, 9.471, 22.389], [7.344, 0.339, 23.862], [0.288, 4.49, 20.134], [7.368, 8.575, 18.509], [0.368, 9.753, 20.324], [9.095, 1.636, 23.49], [5.598, 3.11, 22.106], [2.131, 0.56, 19.825], [5.601, 5.638, 21.914], [3.924, 9.76, 20.171], [5.771, 9.896, 18.098], [5.789, 0.1, 15.97], [6.561, 3.398, 15.882], [3.851, 0.336, 23.86], [2.101, 3.107, 22.101], [0.35, 2.78, 23.913], [9.082, 0.702, 19.805], [5.596, 0.387, 21.902], [3.85, 8.031, 23.918], [7.387, 4.495, 20.268], [2.1, 8.357, 22.103], [5.553, 2.013, 18.192], [5.601, 6.885, 23.5], [9.072, 7.216, 17.987], [3.911, 3.332, 18.571], [5.597, 1.632, 23.49], [7.457, 7.056, 19.948], [2.465, 1.894, 17.627], [0.341, 0.339, 23.86], [5.538, 0.614, 19.771], [8.79, 4.502, 18.083], [2.037, 5.82, 19.771], [1.939, 7.136, 18.161], [0.253, 7.001, 20.026], [0.444, 1.678, 19.644], [7.346, 5.59, 23.878], [9.098, 6.887, 23.499], [3.846, 2.779, 23.92], [3.849, 4.223, 22.394], [2.096, 0.384, 21.907], [0.013, 5.772, 16.248], [3.849, 5.589, 23.869], [5.705, 7.415, 18.232], [1.054, 5.337, 11.993], [0.269, 0.351, 12.453], [6.504, 0.759, 14.057], [9.778, 0.277, 16.116], [0.107, 8.533, 16.509], [3.147, 8.946, 14.634], [8.715, 4.193, 15.727], [2.364, 5.941, 16.134], [3.755, 1.826, 19.949], [5.568, 4.554, 18.412], [2.215, 4.502, 18.147], [7.626, 8.88, 14.114], [5.407, 9.098, 14.789], [8.518, 7.235, 15.329], [7.659, 9.876, 16.212], [0.892, 8.645, 11.611], [3.955, 4.354, 15.764], [0.266, 3.196, 18.097], [10.075, 2.56, 16.057], [0.226, 6.968, 12.987]]}, "structure_after_r2SCAN": {"cell_angstrom": [10.5, 10.5, 29.0], "elements": "O O Si O O O O Si O O O Si O O O Si O Si Si O O O O O O O Si O Si Si O O O Si O O Si O Si O Si O O O O Si O O Si O Si O O O O Si O O Si O O Si Si O O Si Si O Si Si O O O Hf O Hf O Hf Hf Hf Hf Hf O O O O O Hf O O O O O O O Hf O Hf O Hf O Hf O O Hf O Hf O Hf O O O Hf O O O O Hf O O O O O Hf O Hf Hf O O O Hf O Hf O O O O Hf O Hf O O O O O Y O Y O Y Y Y O O O Gd O O O O O Y O Gd", "tags": "01110110011110011111010011011001010100000110011000001100011110110000110111122212122222121112121122212221112212111122212212121121121111112222212111111111111111111111", "positions_angstrom": [[8.967, 6.445, 8.121], [1.36, 9.67, 17.871], [0.352, 3.962, 11.124], [4.845, 6.926, 9.592], [9.405, 0.626, 8.007], [8.348, 7.369, 12.418], [9.64, 4.9, 10.348], [9.169, 3.607, 6.252], [5.308, 5.463, 5.293], [1.362, 7.156, 14.066], [5.437, 9.383, 10.553], [7.335, 6.578, 11.464], [3.431, 8.072, 11.622], [7.286, 8.563, 7.885], [1.901, 3.538, 7.534], [2.28, 1.07, 15.734], [7.288, 0.415, 9.558], [2.034, 4.328, 8.909], [8.912, 0.075, 9.442], [2.69, 9.59, 9.639], [4.008, 9.13, 7.374], [3.617, 4.709, 9.114], [6.119, 5.39, 7.726], [0.86, 5.498, 8.794], [1.086, 0.71, 14.719], [7.411, 2.787, 12.861], [3.455, 10.267, 8.369], [4.88, 3.157, 13.388], [2.175, 9.091, 11.105], [6.698, 5.622, 6.174], [3.082, 10.198, 5.212], [9.705, 0.601, 10.694], [2.336, 0.606, 7.545], [5.963, 2.018, 12.888], [7.866, 4.524, 5.827], [2.1, 10.217, 12.294], [9.377, 0.523, 6.38], [7.292, 7.122, 5.818], [1.704, 3.716, 5.931], [3.676, 7.601, 5.078], [1.979, 0.696, 5.95], [3.079, 10.149, 16.005], [5.872, 7.187, 11.972], [3.804, 6.419, 7.258], [4.608, 0.813, 8.892], [9.028, 7.043, 16.055], [5.634, 1.395, 11.402], [8.884, 2.026, 5.928], [8.414, 7.812, 8.795], [9.402, 3.874, 7.837], [4.685, 5.792, 8.449], [0.396, 0.261, 5.803], [1.412, 3.337, 10.061], [7.336, 4.943, 11.458], [2.661, 4.949, 5.368], [9.754, 5.168, 8.742], [0.123, 4.007, 5.57], [9.029, 4.839, 13.357], [4.534, 3.266, 15.007], [9.715, 2.953, 11.774], [7.542, 7.142, 9.986], [7.172, 8.71, 6.251], [8.382, 3.91, 12.235], [3.753, 1.753, 15.173], [8.358, 9.813, 5.882], [4.127, 9.036, 5.757], [3.829, 6.07, 5.675], [2.122, 2.226, 5.374], [4.87, 7.899, 10.878], [5.751, 0.419, 10.079], [5.762, 9.239, 5.585], [9.328, 8.975, 9.338], [3.06, 4.448, 19.77], [6.517, 3.16, 18.088], [8.898, 10.087, 13.798], [3.154, 9.467, 21.879], [-0.347, 5.586, 23.359], [1.401, 1.63, 22.982], [3.16, 8.341, 17.809], [6.65, 4.223, 21.889], [4.98, 5.987, 19.32], [1.402, 6.883, 22.987], [8.392, 5.633, 21.407], [6.654, 8.031, 23.414], [8.39, 0.382, 21.396], [-0.348, 8.029, 23.41], [3.145, 6.955, 19.352], [-0.348, 4.22, 21.884], [6.626, 9.747, 19.684], [8.586, 9.746, 17.948], [6.549, 1.783, 19.615], [4.905, 8.353, 21.598], [3.145, 7.549, 15.999], [1.401, 5.632, 21.404], [8.012, 1.774, 17.604], [-0.255, 8.463, 18.212], [6.65, 2.778, 23.412], [6.652, 9.469, 21.879], [8.398, 3.107, 21.595], [8.402, 5.744, 19.28], [8.401, 8.353, 21.595], [-0.349, 9.468, 21.881], [6.646, 0.336, 23.353], [-0.392, 4.469, 19.656], [6.691, 8.548, 18.04], [-0.282, 9.732, 19.839], [8.398, 1.632, 22.981], [4.9, 3.106, 21.598], [1.431, 0.528, 19.327], [4.903, 5.635, 21.406], [3.214, 9.736, 19.705], [4.979, 9.824, 17.678], [5.14, 0.026, 15.637], [6.012, 3.413, 15.736], [3.153, 0.333, 23.352], [1.404, 3.103, 21.592], [-0.348, 2.776, 23.405], [8.37, 0.698, 19.309], [4.899, 0.383, 21.394], [3.152, 8.028, 23.41], [6.708, 4.473, 19.758], [1.402, 8.353, 21.595], [4.85, 1.949, 17.665], [4.904, 6.882, 22.992], [8.428, 7.168, 17.624], [3.225, 3.32, 18.047], [4.9, 1.629, 22.982], [6.798, 7.033, 19.504], [1.825, 1.904, 17.056], [-0.356, 0.335, 23.352], [4.832, 0.622, 19.288], [8.125, 4.45, 17.606], [1.366, 5.795, 19.31], [1.304, 7.131, 17.721], [-0.4, 6.974, 19.566], [-0.26, 1.634, 19.068], [6.649, 5.586, 23.369], [8.401, 6.883, 22.991], [3.149, 2.775, 23.412], [3.152, 4.22, 21.886], [1.399, 0.38, 21.399], [-0.565, 5.692, 15.944], [3.152, 5.585, 23.361], [5.061, 7.375, 17.814], [1.125, 4.858, 12.168], [-0.022, 0.459, 12.632], [6.145, 0.926, 14.064], [8.94, 0.346, 15.848], [-0.641, 8.446, 16.055], [2.746, 8.779, 14.182], [8.101, 4.271, 15.24], [1.79, 5.896, 15.796], [3.047, 1.788, 19.411], [4.884, 4.51, 17.986], [1.534, 4.487, 17.7], [7.128, 8.672, 13.871], [4.905, 9.121, 14.304], [7.738, 6.869, 15.112], [6.944, 9.613, 16.005], [0.776, 8.311, 11.24], [3.396, 4.215, 15.638], [-0.387, 3.226, 17.587], [9.396, 2.586, 15.594], [0.005, 6.701, 12.52]]}, "run_times": ["melt and quench of 2 cells with the learned potential PET-MAD, 64 runs (164 atoms): 2,762 to 4,802 s each on 4 vCPUs (AMD EPYC, Intel Xeon).", "r²SCAN relaxation in VASP, 128 runs (164 atoms): 996 to 7,577 s each on 16 vCPUs (AMD EPYC, Intel Xeon).", "HSE06 single point in VASP, 4 runs (164 atoms): 1,537 to 2,194 s each on 16 vCPUs (AMD EPYC, Intel Xeon)."]}